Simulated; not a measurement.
{"formula": "FeRhIr", "space_group": "P3m1", "property": "relaxed structure and formation energy", "method": {"name": "r²SCAN", "program": "dft", "known_error": "On magnetic metals in our tests, it missed measured formation enthalpies by 0.08 eV per atom and volumes by 2% on average. Its competing phases and elements may have used any of our builds. Put on one zero, their energies agreed within 0.13 meV per atom in nine of ten, but about one magnetic run in fifty ended in another state."}, "notes": ["A learned potential took the relaxation's first steps, and DFT finished it. No distortion of lower symmetry was looked for, except any that an order of spins or orbitals brings, so the crystal may be unstable against one.", "The values with spin–orbit coupling rest on a further run, with no atom moved and the spins started along c. All the others leave it out.", "The hull is built from a list of measured and predicted phases of these elements, in the same method. Most of those were relaxed by a learned potential and then loosely by DFT, which in a few left the potential's cell as it was.", "In our tests the cohesive energies of 22 transition metals missed by 0.4 eV per atom on average, and a compound carries its elements' errors in proportion.", "The states at the Fermi level are averaged over about 0.1 eV.", "The formation energy is relative to ferromagnetic bcc Fe, fcc Rh and fcc Ir.", "Our list of phases has no other structure of this formula, so none was compared.", "r²SCAN puts the magnetic metals Cr, Fe and Co too low in energy beside many of their compounds, so one that has been made can seem unstable, most of all where that element is among its competing phases. In our tests, the formation energies of CoSb, Co₂P, Zr₂Co, HfCo₂, FeGe, FeSi and Cr₃Si lay about 0.1 to 0.2 eV per atom above measured ones, but those of Pt's alloys with Cr or Fe (CrPt₃, FePt, FePt₃ and Fe₃Pt) lay about as far below.", "r²SCAN can give a metal moments that are too large, or that the real one lacks, and can choose the wrong order."], "structure": {"cell": {"a": 2.695, "c": 6.45}, "sites": [["Fe", "1a", 0, 0, 0], ["Rh", "1b", "1/3", "2/3", 0.3213], ["Ir", "1c", "2/3", "1/3", 0.6776]], "relaxed_in": "r²SCAN", "before_relaxation": {"source": "a calculated one from the Alexandria database", "space_group": "P3m1", "cell": {"a": 2.701, "c": 6.485}, "sites": [["Fe", "1a", 0, 0, 0], ["Rh", "1b", "1/3", "2/3", 0.3238], ["Ir", "1c", "2/3", "1/3", 0.6791]]}}, "values": {"formation_energy_eV_per_atom": -0.056, "energy_above_hull_meV_per_atom": 108, "cohesive_energy_eV_per_atom": 5.8, "band_gap_eV": 0.0, "states_at_fermi_level_per_eV_per_atom": 1.16, "unenhanced_sommerfeld_coefficient_mJ_per_K2_per_mol_of_atoms": 2.73, "density_g_per_cm3": 14.37, "volume_Å3_per_atom": 13.52, "magnetic_order": "antiferromagnetic", "kind_of_order_is_decided_in_this_method": true, "net_moment_μB_per_formula_unit": 0.0, "formation_energy_with_spin_orbit_eV_per_atom": -0.062, "band_gap_with_spin_orbit_eV": 0.0, "states_at_fermi_level_with_spin_orbit_per_eV_per_atom": 1.09, "dimensions_of_bonding": 3, "is_polar": true, "nearest_neighbours_Å": {"Fe–Rh": 2.59, "Fe–Ir": 2.6}, "neighbours": {"Fe": "3 Rh at 2.59 Å, 3 Ir at 2.60 Å and 6 Fe at 2.69 Å [cuboctahedron]", "Rh": "3 Fe at 2.59 Å, 6 Rh at 2.69 Å and 3 Ir at 2.78 Å [cuboctahedron]", "Ir": "3 Fe at 2.60 Å, 6 Ir at 2.69 Å and 3 Rh at 2.78 Å [cuboctahedron]"}, "lowest_mixture_of_other_formulas": [{"formula": "FeRh", "space_group": "Pm-3m", "share_of_atoms": 0.593, "formation_energy_eV_per_atom": -0.235, "structure_is_from": "the Materials Project"}, {"formula": "FeIr7", "space_group": "Fm-3m", "share_of_atoms": 0.296, "formation_energy_eV_per_atom": -0.071, "structure_is_from": "Alexandria"}, {"formula": "RhIr2", "space_group": "Immm", "share_of_atoms": 0.111, "formation_energy_eV_per_atom": -0.027, "structure_is_from": "Alexandria"}], "energy_above_that_mixture_meV_per_atom": 108}, "run_times": {"relaxation_and_ground_state": ["The learned potential PET-OMat, first guess at the structure, which DFT may not use (3 atoms): 7 s on 4 vCPUs (AMD EPYC).", "r²SCAN single point, 9 runs: from 7 s (3 atoms, 243 k-points, spin-polarised) to 31 s (6 atoms, 576 k-points, spin-polarised, light settings) on 4 vCPUs (AMD EPYC), summing to 2.4 min.", "r²SCAN single point, 3 runs (12 atoms, 288 k-points, spin-polarised, light settings): 17 to 19 s each on 16 vCPUs (AMD EPYC), summing to 53 s.", "r²SCAN relaxation (3 atoms, 1,125 k-points, spin-polarised, 5 steps): 23 s on 4 vCPUs (AMD EPYC).", "r²SCAN relaxation, 3 runs (spin-polarised): from 10 s (6 atoms, 576 k-points, 6 steps) to 26 s (12 atoms, 216 k-points, 6 steps) on 16 vCPUs (AMD EPYC), summing to 57 s.", "r²SCAN single point with band energies (6 atoms, 1,296 k-points, bands at 297 k-points, spin-polarised): 22 s on 16 vCPUs (AMD EPYC).", "r²SCAN single point with density of states (6 atoms, 324 k-points, 2,592-point k-mesh for the density of states, spin-polarised): 9 s on 16 vCPUs (AMD EPYC).", "r²SCAN+SOC single point with density of states (6 atoms, 324 k-points, 2,592-point k-mesh for the density of states): 18 s on 16 vCPUs (AMD EPYC).", "Together these used 54 vCPU-minutes."]}}